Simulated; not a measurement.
{"formula": "YCu3(OH)6Cl3", "space_group": "P-3m1", "property": "magnetic ordering temperature, exchange couplings and magnons", "method": {"name": "r²SCAN+U (U = 3 eV on Cu) fit to collinear orders' energies, with a classical Monte Carlo", "program": "The DFT code and UppASD 6.0.2", "known_error": "Our tests had too few crystals with such spins to give its error."}, "notes": ["These values belong to the calculated collinear order, which may well not be the real one, and another order would have others.", "The couplings are from the energies of collinear orders, with the relaxed crystal held. 13 runs were made, in cells of up to 38 atoms. The k-meshes have 24 to 48 points. The order's distortion, which is averaged out of the structure, is left out of these runs too. It lowers the calculated order, so the model can understate that order's stability and its ordering temperature.", "Without a U, this fit gave KCuF₃ five times its measured temperature, so with spins on Cu its temperatures may be far too high.", "The model leaves out anisotropy, which can hold a collinear order against a small gain.", "The Curie–Weiss temperature is much rougher than an ordering temperature, and can have the wrong sign where couplings compete.", "A coupling's neighbours are the number of such pairs that an atom of its first site has, on average.", "With the same couplings, quantum spins S would have mean-field and Curie–Weiss temperatures (S + 1)/S times as large as these classical ones.", "With a U the couplings and magnons may still be too strong. Classical spins order too low, which can hide that in the temperature.", "The remaining notes are on the crystal's structure and ground state.", "In our tests on ten oxides and oxychlorides of divalent Cu, the gap in r²SCAN with a U missed measured ones by 0.4 eV on average, and was from 1.0 too narrow to 0.4 too wide.", "r²SCAN+U can choose the wrong magnetic order, or give one to a crystal that really has none."], "caution": "Some of these results are doubtful; see the notes after them.", "structure": {"cell": {"a": 6.767, "c": 5.597}, "sites": [["Y", "1a", 0, 0, 0], ["Cu", "3e", 0.5, 0, 0], ["O", "6i", 0.191, 0.809, 0.1335], ["H", "6i", 0.2058, 0.7942, 0.3048], ["Cl", "1b", 0, 0, 0.5], ["Cl", "2d", "1/3", "2/3", 0.6342]], "relaxed_in": "r²SCAN+U (U = 3 eV on Cu)", "starting_structure": "a calculated one from the Open Quantum Materials Database"}, "values": {"neel_temperature_K": null, "mean_field_temperature_K": null, "curie_weiss_temperature_K": -39, "model_keeps_the_order": false, "magnon_bandwidth_meV": null, "mean_spins_with_what_they_induce_μB": {"Cu": 1.0}, "chief_couplings": [{"pair": "Cu–Cu", "distance_Å": 3.38, "neighbours": 4, "spins": "67% opposed", "J_meV": -2.42}, {"pair": "Cu–Cu", "distance_Å": 5.86, "neighbours": 4, "spins": "33% opposed", "J_meV": -0.05}, {"pair": "Cu–Cu", "distance_Å": 6.54, "neighbours": 8, "spins": "33% opposed", "J_meV": -0.01}]}, "ground_state": {"method": "r²SCAN+U", "program": "dft", "energy_above_hull_meV_per_atom": 0, "magnetic_order": "antiferromagnetic", "kind_of_order_is_decided_in_this_method": false}, "notes_on_the_results": {"notes": ["They are fitted to E = −Σ J e·e over pairs of unit vectors, so a positive J favours parallel spins. There are 6 couplings, out to 6.8 Å, which take in those of longer bonds. Of the couplings, 3 are too small to tell from none, and taken as none. The fit misses the energies by 0.03 meV per spin, where those energies span 6.7 meV per spin.", "All of one atom's couplings add up to: Cu +3.14 meV. In such a sum each counts as positive where it favours this order. In the model, parallel spins lie 6.6 meV per spin above this order, with the structure held.", "Cooled in UppASD, the model ends in a spiral or canted state, 0.92 meV per spin below this order. That gain is 37.1% of the cooled state's energy. In that state the Cu–Cu pairs at 3.38 Å that are parallel in this order have a mean cosine of −0.50, and the Cu–Cu pairs at 3.38 Å that are opposed in this order have a mean cosine of −0.50.", "In a classical Monte Carlo (UppASD) the cooled state orders at 2.2 K, against 19 K in mean field. Since that state isn't the collinear order that was calculated, neither of its temperatures is given as a value. In one direction its order has next to no stiffness, since its layers or chains are hardly coupled or since couplings cancel, and a lone layer or chain of such spins never quite orders. So the Monte Carlo's figure is only an estimate: the temperature at which the order spreads across the finite sample that was simulated, or across one of its layers. Whether and where the real crystal orders would depend on its anisotropy and on quantum fluctuations, which are left out.", "The remaining notes are on the crystal's structure and ground state.", "The magnetic order is undecided, since the lowest states are too close to rank with confidence.", "The gap depends on the order: in r²SCAN+U and on the same k-points, another state, with a net moment of 1.0 μB per formula unit, has a gap that is 0.14 eV narrower.", "In its magnetic order, a distortion shifts atoms by up to 0.02 Å, which is averaged out in the structure that is given."]}, "run_times": {"this_property": ["r²SCAN+U single point, 11 runs (38 atoms, spin-polarised): from 12 s (36 k-points) to 26 s (24 k-points) on 16 vCPUs (AMD EPYC), summing to 3.2 min.", "r²SCAN+U single point, 2 runs (19 atoms, 48 k-points, spin-polarised): 14 to 16 s each on 4 vCPUs (AMD EPYC).", "UppASD, classical Heisenberg Monte Carlo temperature scan with the model's ground state (6 spins and 48 couplings per cell, supercells of some thousands of spins): 30 s on 16 vCPUs (AMD EPYC).", "Together these used 61 vCPU-minutes."]}}